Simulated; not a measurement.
{"film": "amorphous Zn₂SiO₄", "guest": "Co", "method": "Plane-wave PAW DFT in our DFT code, at Γ, in fixed periodic cells with one added atom of the guest. Many starts were proposed by a learned potential, and r²SCAN found every structure here, with a cutoff of 330 eV, coarse grids and a held total spin. Energies are single points at those structures, with a free spin and the program's search for lower electronic states, in r²SCAN, r²SCAN+rVV10 and PBEsol at 570 eV, and in HSE06 and DD-PBE0 at 510 eV. (The cutoffs are smooth, and the program's warnings quote their upper ends, 10% higher.) Another method may prefer another site, spin or path than r²SCAN's. DD-PBE0 is PBE0 with 1/ε∞ of exact exchange, here 0.32. A full shell with a wide gap was tested for a magnetic state only in r²SCAN. There is no spin–orbit coupling, and no thermal or zero-point term. A cell's highest filled and lowest empty Kohn–Sham levels are given where they lie at the guest, shifted for its images, which can put them outside the gap.", "cells": "The film is modelled by 5 periodic cells, with no surface, which were chosen from 8 for a low energy and a wide gap. They were quenched from the melt, with springs to keep hot anions from pairing: 5 by the learned potential NEP89, under 1 GPa, at a median of about 8 K/ps. The learned potential PET-MAD-S 1.6 then annealed each briefly and kept whichever of 320 or more local disturbances lowered it, and r²SCAN+rVV10 relaxed it to zero stress. This record uses 2 of them.", "check_against_measurements": "We found no measured energy of solution or charge level to check these against. Ten ions' bonds in silica, two silicate glasses and As₂Se₃ were a mean of 3.7% from those in X-ray absorption, and mostly too long, which missed our mark of 3%. The measured ions have compensating charges nearby, which these lack, and six are in a glass of another composition.", "known_errors": "Cells scatter by a median 0.14 eV, and in 10 trials another seed's first search moved the stablest energy by a mean of 0.15 eV (each about 6% of a typical one), and at worst by 0.65 eV. In cells four times as large, 9 energies at charge +1 moved by a mean of 0.02 eV (about 1%), 16 at +2 by 0.10 eV (2%), and 10 at higher charges by 0.25 eV (5%), and at worst by 0.53 eV. About a tenth of charged sites have a potential that is centred away from the guest, and can be further off. VASP's r²SCAN, at the same structures, differed from 21 energies of solution by a mean of 0.04 eV (1.5%). A search twice as hard found a site over 0.1 eV lower for 16 of 81 charges, and ended that much higher for 3. Real films have rarer and deeper sites, and other defects, than a few small cells do, and their density may differ.", "film_alone": {"atoms_in_a_cell": {"O": 64, "Si": 16, "Zn": 32}, "density_g_per_cm3": 4.56, "r²SCAN_permittivity_at_Γ_as_a_median_of_three_cells": {"static": 9.92, "optical": 3.15}, "gap_at_Γ_eV": {"r²SCAN": 2.85, "r²SCAN+rVV10": 2.79, "PBEsol": 2.27, "HSE06": 4.15, "DD-PBE0": 5.62}}, "definitions": "An energy of solution is that of moving one atom from its own crystal (ferromagnetic hcp Co, relaxed in each semilocal method on a dense mesh), or from the vacuum, to the lowest site found in a cell. Any electrons go to or from the middle of that method's gap. A real contact sets another Fermi level, and each eV higher adds the charge × 1 eV, so a negative energy needn't mean that the metal dissolves. A charge is the whole cell's, and needn't be the guest's oxidation state. Its images are corrected by Kumagai and Oba's scheme. Charges from −1 to +3 were tried. A learned potential relaxed over 100 starts in a cell, in its voids and its bonds, and at each charge r²SCAN relaxed the lowest few and some others. In cell 1 r²SCAN also started from low sites found there for Ni, Ag and W. In cell 2 r²SCAN also started from low sites found there for Ir, Pt and Al. The guest replaces no atom, so a slow reaction with the film could end lower. A charge has values only if r²SCAN leaves no loose electron, hole or spin in the film in at least half of the cells, though the film's own bonds may take up or give a pair of electrons. A level under 0 or over the gap lies in a band. Two of the film's atoms count as bonded up to 0.33 Å over their covalent radii's sum, unless both are Si, Ge, B or P and they share two or more N, O or C neighbours. A bond is listed as broken or made only if their distance also changes by over 0.5 Å, and a metal's contacts with metals, Si or Ge aren't listed.", "references'_moments_μB": {"the_free_atom": 3.0, "an_atom_of_its_crystal": {"r²SCAN": 1.8, "r²SCAN+rVV10": 1.7, "PBEsol": 1.6}}, "methods_agree_on": {"the_sign_from_its_crystal": false, "the_sign_from_the_free_atom": true}, "doubts": ["Some of these results are doubtful; see the notes after them."], "notes_on_the_results": {"doubts": ["At charge −1 in cell 2, the film ends 0.33 eV lower in r²SCAN once the guest is taken out again, and that gain isn't counted.", "At charge 0 in cell 2, the program questions the state or energy in PBEsol (changed_orbitals).", "At charge 0 in cell 2, the charge may only just stay at the guest, as it didn't in the search's first look, which can have been at another site.", "At charge 0 in cell 2, the film ends 0.33 eV lower in r²SCAN once the guest is taken out again, and that gain isn't counted.", "At charge +1 in cell 2, in r²SCAN, r²SCAN+rVV10, PBEsol, HSE06 and DD-PBE0, an electron lies in the film, away from the guest.", "At charge +1 in cell 2, the program questions the state or energy in HSE06 and DD-PBE0 (gap_may_close).", "At charge +1 in cell 2, a site that was lower only by the film's own settling was passed over.", "At charge +2 in cell 2, a site that was lower only by the film's own settling was passed over."]}, "run_times": ["the guest's starting places, by geometry alone, 2 runs: 7 s each on 4 vCPUs (AMD EPYC).", "relaxations with a learned potential, and not DFT, 20 runs (113 atoms): 7 to 23 s each on one shared H100.", "relaxations at each charge, in r²SCAN at the searches' cutoff, in our DFT code, 2 runs (113 atoms): 2,774 to 4,261 s each on 16 vCPUs (AMD EPYC).", "relaxations at each charge, in r²SCAN at the searches' cutoff, in our DFT code, 13 runs (113 atoms): 640 to 6,089 s each on 4 vCPUs (AMD EPYC, AMD EPYC 9755, Intel Xeon).", "relaxations of the film with the guest taken out, in r²SCAN at the searches' cutoff, in our DFT code, 9 runs (112 atoms): 211 to 982 s each on 4 vCPUs (AMD EPYC 9755).", "single points in r²SCAN, with the search for lower states, in our DFT code, 9 runs (112 atoms): 79 to 315 s each on 8 vCPUs (AMD EPYC 9755).", "single points in r²SCAN, then r²SCAN+rVV10, then PBEsol, with the search for lower states, in our DFT code, 12 runs (112 to 113 atoms): 65 to 1,137 s each on 8 vCPUs (AMD EPYC, AMD EPYC 9755, Intel Xeon).", "single points in HSE06, then DD-PBE0, with the search for lower states, in our DFT code, 2 runs (112 atoms): 13 to 15 s each on one H200.", "single points in HSE06, then DD-PBE0, with the search for lower states, in our DFT code, 10 runs (113 atoms): 32 to 54 s each on one H100.", "the free atom in r²SCAN, in our DFT code (1 atoms): 367 s on 8 vCPUs (AMD EPYC).", "the free atom in r²SCAN+rVV10, in our DFT code (1 atoms): 169 s on 8 vCPUs (AMD EPYC).", "the free atom in PBEsol, in our DFT code (1 atoms): 37 s on 8 vCPUs (AMD EPYC).", "the free atom in HSE06, in our DFT code (1 atoms): 197 s on 8 vCPUs (AMD EPYC).", "the free atom in DD-PBE0, in our DFT code (1 atoms): 268 s on 8 vCPUs (AMD EPYC).", "the guest's own crystal, relaxed in r²SCAN, in our DFT code (2 atoms): 24 s on 8 vCPUs (AMD EPYC).", "the guest's own crystal, relaxed in r²SCAN+rVV10, in our DFT code (2 atoms): 17 s on 8 vCPUs (AMD EPYC).", "the guest's own crystal, relaxed in PBEsol, in our DFT code (2 atoms): 10 s on 8 vCPUs (AMD EPYC)."]}